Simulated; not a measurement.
{"formula": "MnPO4", "space_group": "C2/c", "property": "infrared spectrum", "method": {"name": "r²SCAN+U (U = 1.7 eV on Mn), from the harmonic vibrations at Γ and the Born charges, with those charges from Berry phases, and with the electronic permittivity in HSE06", "program": "dft", "known_error": "In our tests of r²SCAN on 200 measured infrared and Raman lines of 41 crystals, half of the frequencies were within 1.6% and nine in ten within 7%, soft ones worst, but no intensity was compared with a measurement; none of those tests was on a magnet."}, "notes": ["In our tests HSE06's electronic permittivity was 5% below the measured one in MnO, and 7 to 25% below PBEsol+U's in four oxides.", "By symmetry, the optical modes are 7Ag + 8Bg, seen in Raman spectra alone; and 9Au + 9Bu, seen in infrared spectra alone.", "Only a few kinds of bond are examined in naming a mode's motion, so it may also stretch others.", "The lines are at their harmonic, transverse frequencies. Stability away from Γ wasn't calculated. Intensities are areas, averaged over directions and for a mole of the formula as it's written. A relative one has the largest as 100, and is null where symmetry forbids the line. Brackets give the direction of the field that is absorbed. Only the main shares of the kinetic energy are given.", "The remaining notes are on the crystal's structure and ground state.", "In our tests on oxides, the gap in r²SCAN with a U missed measured ones by 0.5 eV on average, and was about as often too wide as too narrow.", "r²SCAN+U can choose the wrong magnetic order, or give one to a crystal that really has none."], "values": {"infrared_active_lines": 18, "strongest_line_cm-1": 923, "its_intensity_km_per_mol": 1694, "total_intensity_km_per_mol": 6167, "highest_polar_longitudinal_frequency_cm-1": 1192, "lines": [{"frequency_cm-1": 145, "symmetry": "Bg", "relative_intensity": null, "raman_active": true, "kinetic_energy": "O 80%, P 20%", "motion": "shifts PO₄ groups"}, {"frequency_cm-1": 149, "symmetry": "Au (∥ b)", "relative_intensity": 0, "raman_active": false, "kinetic_energy": "Mn 94%"}, {"frequency_cm-1": 163, "symmetry": "Bu (⊥ b)", "relative_intensity": 7, "raman_active": false, "kinetic_energy": "Mn 66%, O 27%"}, {"frequency_cm-1": 193, "symmetry": "Bu (⊥ b)", "relative_intensity": 1, "raman_active": false, "kinetic_energy": "O 96%", "motion": "turns PO₄ groups"}, {"frequency_cm-1": 216, "symmetry": "Bu (⊥ b)", "relative_intensity": 6, "raman_active": false, "kinetic_energy": "Mn 50%, O 48%"}, {"frequency_cm-1": 221, "symmetry": "Bg", "relative_intensity": null, "raman_active": true, "kinetic_energy": "O 87%", "motion": "turns PO₄ groups"}, {"frequency_cm-1": 237, "symmetry": "Au (∥ b)", "relative_intensity": 0, "raman_active": false, "kinetic_energy": "O 93%", "motion": "turns PO₄ groups"}, {"frequency_cm-1": 249, "symmetry": "Bg", "relative_intensity": null, "raman_active": true, "kinetic_energy": "O 72%, P 28%", "motion": "shifts PO₄ groups"}, {"frequency_cm-1": 286, "symmetry": "Ag", "relative_intensity": null, "raman_active": true, "kinetic_energy": "O 79%, P 21%", "motion": "shifts PO₄ groups"}, {"frequency_cm-1": 295, "symmetry": "Ag", "relative_intensity": null, "raman_active": true, "kinetic_energy": "O 94%", "motion": "turns PO₄ groups"}, {"frequency_cm-1": 306, "symmetry": "Au (∥ b)", "relative_intensity": 3, "raman_active": false, "kinetic_energy": "Mn 74%, O 26%"}, {"frequency_cm-1": 332, "symmetry": "Bu (⊥ b)", "relative_intensity": 17, "raman_active": false, "kinetic_energy": "Mn 50%, O 42%"}, {"frequency_cm-1": 373, "symmetry": "Au (∥ b)", "relative_intensity": 5, "raman_active": false, "kinetic_energy": "O 81%, Mn 18%", "motion": "bends PO₄ groups"}, {"frequency_cm-1": 413, "symmetry": "Bg", "relative_intensity": null, "raman_active": true, "kinetic_energy": "O 89%", "motion": "turns PO₄ groups"}, {"frequency_cm-1": 425, "symmetry": "Ag", "relative_intensity": null, "raman_active": true, "kinetic_energy": "O 94%", "motion": "bends PO₄ groups"}, {"frequency_cm-1": 445, "symmetry": "Bu (⊥ b)", "relative_intensity": 25, "raman_active": false, "kinetic_energy": "O 67%, Mn 31%", "motion": "stretches Mn–O"}, {"frequency_cm-1": 471, "symmetry": "Au (∥ b)", "relative_intensity": 0, "raman_active": false, "kinetic_energy": "O 54%, Mn 36%"}, {"frequency_cm-1": 472, "symmetry": "Ag", "relative_intensity": null, "raman_active": true, "kinetic_energy": "O 100%", "motion": "bends PO₄ groups"}, {"frequency_cm-1": 527, "symmetry": "Au (∥ b)", "relative_intensity": 30, "raman_active": false, "kinetic_energy": "O 81%, Mn 17%", "motion": "bends PO₄ groups"}, {"frequency_cm-1": 533, "symmetry": "Bu (⊥ b)", "relative_intensity": 2, "raman_active": false, "kinetic_energy": "O 50%, P 36%", "motion": "bends PO₄ groups"}, {"frequency_cm-1": 533, "symmetry": "Bg", "relative_intensity": null, "raman_active": true, "kinetic_energy": "O 71%, P 29%", "motion": "bends PO₄ groups"}, {"frequency_cm-1": 545, "symmetry": "Ag", "relative_intensity": null, "raman_active": true, "kinetic_energy": "O 71%, P 29%", "motion": "bends PO₄ groups"}, {"frequency_cm-1": 565, "symmetry": "Au (∥ b)", "relative_intensity": 0, "raman_active": false, "kinetic_energy": "O 57%, P 30%", "motion": "bends PO₄ groups"}, {"frequency_cm-1": 658, "symmetry": "Bg", "relative_intensity": null, "raman_active": true, "kinetic_energy": "O 79%, P 21%", "motion": "bends PO₄ groups"}, {"frequency_cm-1": 665, "symmetry": "Bu (⊥ b)", "relative_intensity": 8, "raman_active": false, "kinetic_energy": "O 61%, P 27%", "motion": "bends PO₄ groups"}, {"frequency_cm-1": 923, "symmetry": "Bu (⊥ b)", "relative_intensity": 100, "raman_active": false, "kinetic_energy": "O 60%, P 40%", "motion": "stretches P–O antisymmetrically"}, {"frequency_cm-1": 927, "symmetry": "Bg", "relative_intensity": null, "raman_active": true, "kinetic_energy": "O 62%, P 38%", "motion": "stretches P–O antisymmetrically"}, {"frequency_cm-1": 956, "symmetry": "Au (∥ b)", "relative_intensity": 36, "raman_active": false, "kinetic_energy": "O 77%, P 22%", "motion": "stretches P–O"}, {"frequency_cm-1": 960, "symmetry": "Ag", "relative_intensity": null, "raman_active": true, "kinetic_energy": "O 77%, P 23%", "motion": "stretches P–O"}, {"frequency_cm-1": 1034, "symmetry": "Ag", "relative_intensity": null, "raman_active": true, "kinetic_energy": "O 84%, P 16%", "motion": "stretches P–O"}, {"frequency_cm-1": 1035, "symmetry": "Au (∥ b)", "relative_intensity": 67, "raman_active": false, "kinetic_energy": "O 82%, P 16%", "motion": "stretches P–O"}, {"frequency_cm-1": 1043, "symmetry": "Bu (⊥ b)", "relative_intensity": 55, "raman_active": false, "kinetic_energy": "O 63%, P 37%", "motion": "stretches P–O antisymmetrically"}, {"frequency_cm-1": 1134, "symmetry": "Bg", "relative_intensity": null, "raman_active": true, "kinetic_energy": "O 60%, P 40%", "motion": "stretches P–O antisymmetrically"}]}, "structure": {"cell": {"a": 5.284, "b": 7.711, "c": 6.525, "beta": 95.71}, "sites": [["Mn", "4a", 0, 0, 0], ["P", "4e", 0, 0.3463, 0.25], ["O", "8f", 0.0032, 0.2389, 0.0546], ["O", "8f", 0.2401, 0.4643, 0.2676]], "relaxed_in": "r²SCAN+U (U = 1.7 eV on Mn)", "starting_structure": "a calculated one from the Alexandria database"}, "ground_state": {"method": "r²SCAN+U", "program": "dft", "energy_above_hull_meV_per_atom": 0, "magnetic_order": "ferromagnetic"}, "notes_on_the_results": {"notes": ["The Born charges, as means over directions and each element's atoms, are 3.38 for Mn, 4.41 for P and −1.95 for O. A line's dipole needn't follow from the mean Born charges, since their principal values run from 2.49 to 3.93 for Mn and from −3.48 to −1.00 for O.", "The remaining notes are on the crystal's structure and ground state.", "The gap depends on the magnetic order: on the k-points of the final runs in r²SCAN+U, an order with opposed spins at +5.0 meV per Mn has a gap about 0.4 eV wider than the given order's."]}, "run_times": {"this_property": ["r²SCAN+U finite-difference Γ-point phonons with their ground state (12 atoms, 160 k-points, spin-polarised): 3.0 min on 16 vCPUs (Intel Xeon).", "r²SCAN+U single point with Berry-phase polarisation, 20 runs (12 atoms, 384 k-points, spin-polarised): 17 to 62 s each on 16 vCPUs, summing to 12 min.", "HSE06 single point (12 atoms, 60 k-points, spin-polarised): 1.9 min on 16 vCPUs (Intel Xeon).", "HSE06 DFPT permittivity and Born charges with their ground state (12 atoms, 60 k-points, further k-points of its own for the field's response, spin-polarised): 3.6 min on 32 vCPUs (Intel Xeon).", "Together these used 6.5 vCPU-hours."]}}